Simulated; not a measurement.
{"formula": "TiCl4", "space_group": "P2_1/c", "property": "relaxed structure and ground state", "method": {"name": "r²SCAN", "program": "VASP 6.6.1", "in_general": "The crystal is relaxed with density functional theory in VASP, a plane-wave PAW code, using r²SCAN, a meta-GGA functional, with spin. DFT starts from a learned potential's guess (PET-MAD or PET-OMat) where that lies near the starting structure, and from the starting structure too where the guess goes far. A few collinear magnetic orders are tried wherever a moment survives, and the relaxation keeps the starting symmetry unless such an order lowers it. All this is at 0 K, for perfectly ordered crystals, without zero-point energy, spin–orbit coupling, a Hubbard U or long-range dispersion forces. VASP gives the energies, forces and stresses, and our own optimiser moves the atoms and the cell, with the stress corrected for the finite cutoff."}, "structure": {"cell": {"a": 9.899, "b": 6.616, "c": 9.918, "beta": 102.02}, "sites": [["Ti", "4e", 0.2494, 0.0768, 0.3669], ["Cl", "4e", 0.0728, 0.075, 0.1948], ["Cl", "4e", 0.1943, 0.5772, 0.0414], ["Cl", "4e", 0.3084, 0.113, 0.9227], ["Cl", "4e", 0.4207, 0.5794, 0.8062]], "relaxed_in": "r²SCAN", "starting_structure": "a measured one from the Crystallography Open Database", "before_relaxation": {"space_group": "P2_1/c", "cell": {"a": 9.67, "b": 6.474, "c": 9.682, "beta": 102.17}, "sites": [["Ti", "4e", 0.2491, 0.0767, 0.3667], ["Cl", "4e", 0.0686, 0.0749, 0.1911], ["Cl", "4e", 0.1932, 0.5797, 0.0447], ["Cl", "4e", 0.3102, 0.1077, 0.9235], ["Cl", "4e", 0.4228, 0.5833, 0.8043]]}}, "values": {"volume_Å3_per_atom": 31.76, "density_g_per_cm3": 1.98, "formation_energy_eV_per_atom": -1.836, "cohesive_energy_eV_per_atom": 3.79, "band_gap_eV": 3.73, "least_direct_gap_eV": 3.75, "magnetic_order": "none"}, "measured": ["Measured at 150 K: a = 9.670 Å, b = 6.474 Å, c = 9.682 Å and β = 102.17° (Dawson et al., Acta Crystallographica E, 2002; COD 2201249). The relaxed volume is 7.2% larger. In the measured cell, the relaxed fractional coordinates put every atom within 0.05 Å of its measured place."], "notes_on_the_results": {"notes": ["Relaxed TiCl₄: space group P2_1/c, 20 atoms in the primitive cell, 31.76 Å³ per atom, 1.98 g/cm³", "Neighbours: Ti has 4 Cl (3 at 2.17 and 1 at 2.18 Å) [TiCl₄ tetrahedron]. Cl1 has 1 Ti at 2.17 Å. Cl2 has 1 Ti at 2.17 Å. Cl3 has 1 Ti at 2.17 Å. Cl4 has 1 Ti at 2.18 Å.", "The strongest bonds, judged by their lengths, form separate TiCl₄ groups, and the shortest contact between those is Cl–Cl at 3.82 Å.", "Formation energy: −1.836 eV per atom, from ω-Ti (space group P6/mmm, lower in r²SCAN than its usual form) and Cl₂ molecules.", "Cohesive energy: 3.79 eV per atom, from free atoms. The elements' own are Ti 4.67, Cl 1.28. These all leave out spin–orbit coupling, which usually lowers a free atom's energy more than a bound one's, and so would probably lower the crystal's cohesive energy by up to about 0.04 eV per atom.", "Magnetism: no moments survive from a start with parallel spins.", "Band gap (r²SCAN): 3.73 eV, indirect, from the zone-boundary point k = (0.5, 0, 0) to the zone-boundary point k = (0, 0.5, 0.5). The least direct gap is 3.75 eV, at a point near k = (0, 0.43, 0). Here k is in the reciprocal axes of the conventional cell."]}, "run_times": {"this_calculation": ["VASP, r²SCAN single point (20 atoms, 12 k-points, spin-polarised, light settings): 7.6 min on 4 vCPUs (AMD EPYC).", "The learned potential PET-OMat, finite-difference Hessian to precondition DFT's relaxation, 2 runs (20 atoms): 12 s each on 4 vCPUs (AMD EPYC).", "VASP, r²SCAN relaxation, 2 runs (20 atoms, 3 steps): 6.3 min (12 k-points) and 10 min (32 k-points) on 16 vCPUs (AMD EPYC).", "VASP, r²SCAN single point with band energies (20 atoms, 18 k-points, bands at 153 k-points): 28 min on 16 vCPUs (AMD EPYC).", "Together these used 12 vCPU-hours."]}}